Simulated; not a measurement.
{"formula": "Ni2MnGe", "space_group": "Cmcm", "property": "optical response and colour of a metal", "method": {"name": "r²SCAN", "program": "dft", "known_error": "In our tests on 21 metals, its reflectance near 633 nm missed the measured one by 4 percentage points in the median, but by 19 to 28 in copper, TiN and AuAl₂, and in an earlier test by 38 in VN."}, "notes": ["The spectrum is that of independent particles, without local fields or spin–orbit coupling. The free electrons' damping isn't calculated, but taken as 0.1 eV. The transitions between bands are smeared by 0.1 eV, and their lifetimes, which would smooth peaks and dips, are left out.", "A reflectance is a flat surface's at normal incidence, and the colour is that of its mirror reflection in daylight. They and ε are means over polarisations. The film is free-standing and has that mean ε, and the sunlight is AM1.5G. The sphere is far smaller than the wavelength, and a value for a range is a mean over photon energy.", "These are the figures of the magnetic order that is given, and can change much with that order. The plasma energy and colour can be far off if the moments are false.", "The lowest plasmon is taken as the first energy at which ε₁ rises through zero with an ε₂ under 2, or under 5 if that zero is sharp. The strongest peak of energy loss can lie far higher. Over 8 eV ε₁ often grazes zero, so the plasmon can be many eV wide, and another zero could have counted. Its energy hasn't been tested against measurement.", "The remaining notes are on the crystal's structure and ground state.", "r²SCAN can give a metal moments that are too large, or that the real one lacks, and can choose the wrong order."], "caution": "The crystal's structure or ground state is in some doubt; see the notes after the results.", "values": {"unscreened_plasma_energy_of_free_electrons_eV": 4.35, "least_unscreened_plasma_energy_over_polarisations_eV": 3.66, "polarisation_of_plasmon_and_onset": "along a", "lowest_plasmon_eV": 17.35, "interband_onset_eV": null, "reflectance_percent": {"450 nm": 47, "550 nm": 50, "633 nm": 51, "650 nm": 51}, "permittivity_at_633_nm": {"ε1": 1.5, "ε2": 19}, "interband_ε2": {"0.5 eV": 28, "0.75 eV": 29, "1 eV": 32, "1.25 eV": 26, "1.5 eV": 24, "2 eV": 19, "3 eV": 13, "5 eV": 9.2}, "colour_CIELAB": {"L*": 76, "a*": 0, "b*": 3, "C*": 3}, "sunlight_absorbed_by_an_opaque_piece_percent": 44, "daylight_through_a_10_nm_film_percent": 26, "width_of_hyperbolic_range_eV": 0.0, "absorption_of_a_small_sphere_in_water_um2_per_um3": {"400 to 700 nm": 15, "700 to 1350 nm": 5.6}, "mean_interband_ε2_from_800_to_2500_nm": 28}, "structure": {"cell": {"a": 3.092, "b": 9.739, "c": 6.711}, "sites": [["Ni", "8f", 0, 0.1279, 0.046], ["Mn", "4c", 0, 0.4683, 0.25], ["Ge", "4c", 0, 0.7454, 0.25]], "relaxed_in": "r²SCAN", "starting_structure": "a calculated one from the Alexandria database"}, "ground_state": {"method": "r²SCAN", "program": "dft", "energy_above_hull_meV_per_atom": 45, "magnetic_order": "ferromagnetic"}, "notes_on_the_results": {"notes": ["The free electrons' plasma energy is 4.35 eV (5.4 along a, 3.8 along b and 3.7 along c). The plasmon is given for light polarised along a, where the crystal conducts best. That polarisation's ε₁ first rises through zero at 1.87 eV, but with an ε₂ of 11 that is too damped to count as a plasmon. The lowest zero that is sharp, or has little loss, is the plasmon at 17.35 eV.", "For light polarised along a, the ε₂ of the transitions between bands is already over 1 at 0.3 eV, the lowest energy that is looked at, so no onset is given. A clear window, in which it stays under 1 just above the plasmon, is looked for only where the plasmon lies under 5 eV.", "At 633 nm, by axis, ε is 1.8 + 11i along a, 4.1 + 20i along b and −1.2 + 27i along c. Depending on the polarisation, it reflects 42% along a, 51% along b and 59% along c, a contrast of 17 points.", "The absorption of a small sphere of it in water has no strong, clear peak between 0.5 and 5 eV, but rises to 54 μm² per μm³ by 5 eV. The sphere's plasmon needs ε₁ near −3.5 and a small ε₂.", "From 0.59 eV to 1.86 eV, ε₁ is negative for one polarisation and positive for another, and that is the widest of several such stretches. But to count as hyperbolic it has to be larger in size than ε₂ in both, and no such range is 0.05 eV wide. Within that stretch it comes nearest at 0.85 eV, where ε is −16 + 34i along a, 1.8 + 35i along b and 14 + 31i along c.", "The remaining notes are on the crystal's structure and ground state.", "Another structure of this formula, one from the Materials Project in space group Fm-3m, lies 20 meV per atom below the crystal."]}, "run_times": {"this_property": ["r²SCAN single point with independent-particle optics (8 atoms, 960 k-points, 480-point k-mesh for the optics, 134 bands, k·p interpolation between the k-points, spin-polarised): 2.1 min on 16 vCPUs (Intel Xeon)."]}}